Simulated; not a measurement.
{"property": "capture of carriers at a defect's level", "host": "monoclinic ZrO₂", "formula": "ZrO2", "space_group": "P2_1/c", "defect": "C on a site of O", "symbol": "C_O", "level": "(+5/+4)", "lies_on": "site 2 of O's 2 kinds (3 Zr at a mean 2.09 Å in the crystal)", "method": "Every value is calculated by DFT, and not measured, in our plane-wave PAW DFT code. Each is under its method's name: the screened hybrid HSE06; DD-r²SCAN, which is r²SCAN with a share of 1/ε∞ = 0.206 of unscreened exact exchange; the middle-range hybrid HISS; or plain r²SCAN, whose gap is too narrow. The cell has 144 sites, on r²SCAN's lattice, with one mean-value k-point and smooth cutoffs centred on 510 eV (HSE06 and HISS) and 540 eV (DD-r²SCAN and r²SCAN). Each charge's start came from a search of many sites, shapes and spins in r²SCAN and HSE06, on an earlier build. HSE06 relaxed those starts. To find two states that a downhill path joins, one charge's structure is then given the other charge and relaxed. Each method relaxed both states at those spins, and followed each along the line through the minima, with closed shells kept unpolarised. Lower electronic states were searched for at both minima's structures, and not at the other points. The points take a looser SCF tolerance than the default, which moved a test's energy by under 0.2 meV. Where the carrier leaves its orbital on the defect, the difference of the two curves is extended as a straight line. Levels have Kumagai and Oba's correction (Phys. Rev. B 89, 195205), and count from that method's own band edges. The ions beyond the cell are added, as a second vibration that a point charge displaces, to the relaxation energies, Huang–Rhys factors, light, barriers and cross-sections. Cross-sections follow Alkauskas, Yan and Van de Walle (Phys. Rev. B 90, 075202), on each method's anharmonic curves. All take HSE06's electron–phonon coupling with the bands within 26 meV of the edge, uncorrected for the cell's charge, and a point charge's Sommerfeld factor at HSE06's harmonic mean mass. That analysis is by our own code. There is no spin–orbit coupling, dispersion term, vibrational entropy or narrowing of the gap by vibrations.", "lab_check": {"result": "This kind missed most of the marks that were set before it was compared with measurements. Only its levels passed. The figures are HSE06's, mostly for Si, Ge and GaN, and no gate oxide or silicon nitride was checked.", "levels": "Passed in HSE06 and DD-r²SCAN, and missed in the other two. 55 of 57 were found, and missed by 0.13 eV on average (10% of the gap), and by up to 0.67. DD-r²SCAN's missed by 0.13, HISS's by 0.18 and r²SCAN's by 0.28. Differences within a host missed by 0.14 eV, which is 90% of their mean size, though those over 0.2 eV had the right sign in 93% of pairs. The only three in oxides (Ga₂O₃ and ZnO) were all about 0.4 eV too shallow (34 to 71% of their depth). HSE06's gaps of GaN and AlN are 8% too narrow, and the other hybrids' 5 to 16% too wide. Oxides' gaps may be further off.", "relaxation_energies": "Missed. 20 were too large by 0.17 eV on average (53% of the measured mean), as an offset and not a factor, and the other hybrids' were larger still. In GaN about 0.07 eV of that comes from how the measured ones are defined. Changes within a host were good to 28%, and those over 0.1 eV had the right sign in 96% of pairs. Ten phonon energies were 37% too low, largely as they leave out the ions beyond the cell.", "light": "Missed. All 16 energies were too low, by 0.45 eV on average (17%; DD-r²SCAN's missed by 12% and HISS's by 11%) and by up to 1.3 in ZnO, though changes over 0.2 eV within a host all had the right sign. Ten widths in GaN were within 11% on average, but their order was unreliable.", "cross_sections": "Missed badly. 30 of 44 got a value. The 16 that release under three times their relaxation energy were off by a median factor of 10, and by up to 10⁵. The other 14 were off by a median factor of about 6,000, and by up to 10¹⁰ or more, nearly all too low, as were all 7 at attractive centres.", "barriers": "Missed. The cross-sections' own had a value for only 11, which missed by 0.02 eV on average, or as much as their size. Of the 16 classical barriers on the curves, 8 were under 0.1 eV, and the rest were 0.12 to 2.3 eV. So a high barrier or a small cross-section here doesn't show that the real capture is slow."}, "known_error": "A random sample, of 69 levels of 25 defects, was repeated in HSE06 in a cell about twice as large, at one k-point. In gaps over 2 eV the levels moved by 0.3% of the gap on average, the relaxation energies by 1.5% of their mean and the barriers by 5% of theirs. In narrower gaps those were 1.3%, 7% and 27%, the last mostly in a few cases. Cross-sections typically moved under twofold, but at worst by over 10⁵ (in Ge). By the later, fuller set of those repeats, about one in nine distances between the minima, and one in seven Huang–Rhys factors, moved by 10% or more. Searching 26 crossings in all coordinates changed their barriers by about 20% of their mean, and lowered 5 by over 0.1 eV. In a small cell, VASP's HSE06 repeated 172 sums of the two relaxation energies to 0.3% of their mean in the wider gaps, and to 0.5% in the narrower. In one more it ended in another electronic state, and was 55% higher. A barrier that rests on an extended curve is rough. Searching 61 defects again, with three times the random moves, found a lower state at 7 of their 183 stable charges (4%).", "definitions": "Q is the mass-weighted distance along the straight line from the higher charge's minimum (x = 0) to the lower's (x = 1). A charge's relaxation energy is its energy at the other's structure above its own minimum. Its phonon energy is from the cell's curvature along Q about that minimum, and its Huang–Rhys factor counts the phonons in its relaxation. A barrier on the curves is the least classical energy at which the two states meet, with the carrier at its band's edge. Tunnelling or a crossing off the line can make a real activation energy far lower, and a repulsive centre's field adds to it. Marcus's is (released − λ)²/4λ, for the mean relaxation energy λ, where the two are within twofold. A capture is inverted if it releases more than the final charge's relaxation energy. Light's energies are vertical ones, between the level and that band's edge. They're given where they lie in the gap and both charges keep the carrier on the defect, and don't show that it glows. A width is at half height, for a Gaussian. It takes one vibration along the line for all those in the cell, and so is narrower than they would give wherever soft and stiff ones both take part. A cross-section is for direct capture by many phonons alone, into one final structure, and is the coefficient over √(3kT/m), with the density-of-states mass. It leaves out capture through excited or hydrogen-like states, other vibrations, Auger capture and light, so a real one can be far larger. The carrier is taken to be in its band, though many oxides trap holes by themselves. A host's atom between the sites, with an empty site beside it, has sometimes just swung aside by about 1 Å, with its bonds whole. A small v is a vacancy.", "notes_with_values_in_HSE06_unless_they_name_another_method": ["In this host HSE06 traps a hole with no defect, about 0.18 eV from its band's edge. So a defect binds one only by as much as its level is deeper than that."], "band_gap_eV": {"HSE06": 5.29, "DD-r²SCAN": 6.01, "HISS": 6.14, "r²SCAN": 4.15}, "level_above_valence_band_eV": {"HSE06": 2.61, "DD-r²SCAN": 3.05, "HISS": 3.22, "r²SCAN": 1.86}, "distance_between_the_minima_u½Å": {"HSE06": 2.94, "DD-r²SCAN": 3.14, "HISS": 3.34, "r²SCAN": 2.75}, "longest_move_of_an_atom_Å": {"HSE06": 0.27, "DD-r²SCAN": 0.29, "HISS": 0.35, "r²SCAN": 0.23}, "part_of_each_relaxation_energy_from_ions_beyond_the_cell_eV": 0.27, "states": [{"charge": 5, "net_spin_μB": 1, "structure_in_HSE06": "One C lies between the sites, with 3 O at 1.35 to 1.36 Å and 3 Zr at 2.60 to 2.74 Å. A 3-fold site of O is empty, 2.48 Å from the C.", "relaxation_energy_eV": {"HSE06": 1.69, "DD-r²SCAN": 1.78, "HISS": 1.87, "r²SCAN": 1.59}, "phonon_energy_meV": {"HSE06": 33, "DD-r²SCAN": 32, "HISS": 30, "r²SCAN": 35}, "Huang_Rhys_factor": {"HSE06": 46.0, "DD-r²SCAN": 50.0, "HISS": 56.0, "r²SCAN": 41.0}}, {"charge": 4, "net_spin_μB": 0, "structure_in_HSE06": "One O lies between the sites, with 1 C at 1.41 Å, 3 Zr at 2.23 to 2.82 Å and 4 O at 2.25 to 2.71 Å. One C lies between the sites, with 3 O at 1.41 to 1.42 Å and 3 Zr at 2.24 to 2.72 Å. A 3-fold site of O is empty, 1.96 Å from the O and 2.41 Å from the C. A 3-fold site of O is empty, 1.09 Å from the O and 2.26 Å from the C. The two empty sites are 2.80 Å apart. Those two atoms are 1.41 Å apart.", "relaxation_energy_eV": {"HSE06": 1.66, "DD-r²SCAN": 1.77, "HISS": 1.9, "r²SCAN": 1.51}, "phonon_energy_meV": {"HSE06": 45, "DD-r²SCAN": 44, "HISS": 44, "r²SCAN": 45}, "Huang_Rhys_factor": {"HSE06": 34.0, "DD-r²SCAN": 37.0, "HISS": 40.0, "r²SCAN": 31.0}}], "electron_capture": {"reaction": "C_O(+5) + e⁻ → C_O(+4)", "centre": "attractive", "energy_released_eV": {"HSE06": 2.68, "DD-r²SCAN": 2.96, "HISS": 2.91, "r²SCAN": 2.29}, "barrier_rests_on_an_extended_curve_in": "HSE06 and DD-r²SCAN", "barrier_on_the_curves_eV": {"HSE06": "0.2 to 0.3, by where the extension begins", "DD-r²SCAN": "0.3 to 0.4, by where the extension begins"}, "Marcus's_barrier_eV": {"HSE06": 0.15, "DD-r²SCAN": 0.2, "HISS": 0.14, "r²SCAN": 0.09}, "emitted_light_eV": {"HSE06": 1.01, "DD-r²SCAN": 1.19, "HISS": 1.01, "r²SCAN": 0.78}, "its_width_at_0_K_eV": {"HSE06": 0.55, "DD-r²SCAN": 0.55, "HISS": 0.56, "r²SCAN": 0.53}, "absorbed_light_that_frees_the_carrier_eV": {"HSE06": 4.37, "DD-r²SCAN": 4.74, "HISS": 4.78, "r²SCAN": 3.88}, "doubts_on_the_cross_section": "An attractive centre often captures much faster through its hydrogen-like states.", "direct_multiphonon_cross_section_at_300_K_cm²": {"HISS": 7.8e-16, "r²SCAN": 3.9e-15}, "in_HSE06": {"coupling_eV_per_u½Å": 0.013, "coupling_taken_at": "C_O(+4)", "Sommerfeld_factor_at_300_K": 49.0}}, "hole_capture": {"reaction": "C_O(+4) + h⁺ → C_O(+5)", "centre": "repulsive", "energy_released_eV": {"HSE06": 2.61, "DD-r²SCAN": 3.05, "HISS": 3.22, "r²SCAN": 1.86}, "barrier_on_the_curves_eV": {"r²SCAN": 0.01}, "Marcus's_barrier_eV": {"HSE06": 0.13, "DD-r²SCAN": 0.23, "HISS": 0.24, "r²SCAN": 0.02}, "emitted_light_eV": {"HSE06": 0.92, "DD-r²SCAN": 1.27, "HISS": 1.36, "r²SCAN": 0.27}, "its_width_at_0_K_eV": {"HSE06": 0.65, "DD-r²SCAN": 0.66, "HISS": 0.66}, "absorbed_light_that_frees_the_carrier_eV": {"HSE06": 4.28, "DD-r²SCAN": 4.82, "HISS": 5.13, "r²SCAN": 3.38}, "doubts_on_the_cross_section": "A point charge overstates the repulsion of so heavy or weakly screened a carrier.", "direct_multiphonon_cross_section_at_300_K_cm²": {"HSE06": "under 1e-24", "DD-r²SCAN": "under 1e-24", "HISS": "under 1e-24", "r²SCAN": 6.6e-24}, "in_HSE06": {"coupling_eV_per_u½Å": 0.0062, "coupling_taken_at": "C_O(+5)", "Sommerfeld_factor_at_300_K": 9.4e-09}}, "agreement_between_methods": {"the_level_lies": {"in the gap's lower half": "HSE06 and r²SCAN", "in the gap's upper half": "DD-r²SCAN and HISS"}, "the_lower_barrier_on_the_curves_is": {"neither, within 0.05 eV or both too high": "HISS", "the hole's": "r²SCAN"}, "the_electron's_capture_is": {"inverted": "HSE06, DD-r²SCAN, HISS and r²SCAN"}, "the_hole's_capture_is": {"inverted": "HSE06, DD-r²SCAN, HISS and r²SCAN"}, "range_of_λ_among_the_hybrids_as_percent_of_its_mean": 12}, "atoms_in_HSE06": {"orbital_that_takes_the_carrier": "By Löwdin's projections at x = 0.5 and one k-point, which can make like atoms differ, it has 41% on C1 (mostly p), 15% on Zr3 (mostly d), 8% on O3 (mostly p), 8% on O1 (mostly p) and 7% on O2 (mostly p), and 1% on the half of the atoms that is furthest from the defect.", "bonds_and_near_distances_that_change_most_Å_from_+5_to_+4": ["Zr3–C1 2.605 → 2.242", "Zr3–O3 3.219 → 2.962", "Zr6–O3 2.568 → 2.823", "Zr7–O1 2.430 → 2.215", "Zr5–O1 2.679 → 2.520", "Zr4–C1 2.600 → 2.718"], "columns": "atom | place at x = 0, in Å from the defect's middle | move to x = 1, in Å | moments at x = 0 and 1, in μB | Bader charges likewise", "nearest_atoms": ["C1 | 0.17 -0.54 1.11 | 0.14 -0.05 -0.13 | 0.43 0.00 | 1.67 1.12", "O1 | 0.08 -1.36 0.04 | -0.02 -0.26 -0.01 | 0.12 0.00 | -1.29 -1.26", "O2 | -0.07 -1.16 2.29 | 0.05 0.03 -0.04 | 0.10 0.00 | -1.29 -1.28", "O3 | -0.39 0.70 1.04 | -0.09 -0.13 -0.21 | 0.11 0.00 | -1.32 -1.32", "O4 | -2.14 0.93 -1.89 | -0.02 0.01 -0.02 | 0.00 0.00 | -1.40 -1.40", "Zr1 | -1.50 2.24 -0.35 | 0.01 -0.03 0.00 | 0.01 0.00 | 2.71 2.71", "Zr2 | -0.94 -0.24 -3.15 | 0.00 0.00 0.00 | 0.00 0.00 | 2.73 2.72", "Zr3 | 1.89 -0.56 -0.85 | -0.10 0.02 0.14 | 0.06 0.00 | 2.67 2.59", "O5 | 0.77 -1.20 -2.50 | -0.01 0.04 0.00 | 0.00 0.00 | -1.35 -1.35", "Zr4 | -2.09 -0.13 2.33 | 0.05 -0.02 -0.06 | 0.01 0.00 | 2.71 2.72", "O6 | 2.35 0.96 0.55 | 0.05 0.07 0.03 | 0.03 0.00 | -1.38 -1.37", "O7 | 0.34 2.98 -0.08 | 0.00 0.01 0.02 | 0.00 0.00 | -1.34 -1.35", "O8 | 0.27 1.30 -3.68 | -0.01 0.02 0.00 | 0.00 0.00 | -1.34 -1.35", "Zr5 | 1.26 -2.93 1.86 | -0.01 0.03 -0.02 | 0.01 0.00 | 2.72 2.73", "Zr6 | 1.25 2.51 1.81 | 0.03 0.02 0.00 | 0.01 0.00 | 2.73 2.72", "Zr7 | -1.46 -3.19 -0.41 | 0.01 0.00 0.01 | 0.02 0.00 | 2.73 2.74"]}, "curves_in_HSE06": {"columns": "x | Q in u½Å | the cell's energy in eV above its own minimum, of C_O(+5) | of C_O(+4). Brackets mark a point that the curve leaves out, as one charge's electrons are changing their state there or before it, and a dash one that wasn't obtained.", "points": ["-1.91 | -5.62 | 2.737 | –", "-1.36 | -3.99 | 1.381 | (3.614)", "-0.79 | -2.32 | 0.537 | (2.748)", "-0.34 | -0.99 | 0.114 | 2.054", "0.00 | 0.00 | 0.000 | 1.395", "0.25 | 0.73 | 0.076 | 0.885", "0.50 | 1.47 | 0.320 | 0.435", "0.75 | 2.20 | 0.761 | 0.119", "1.00 | 2.94 | 1.423 | 0.000", "1.28 | 3.75 | 2.442 | 0.172", "1.51 | 4.44 | 3.535 | 0.624", "1.75 | 5.13 | (4.637) | 1.424", "1.98 | 5.82 | – | 2.627"]}, "host_crystal": {"primitive_cell_Å": ["5.1534 0.0000 -0.0098", "0.0000 5.2249 0.0000", "-0.8617 0.0000 5.2606"], "supercell_matrix": [[-1, -2, -1], [1, -2, 1], [-2, 1, 1]], "nearest_image_Å": 12.5, "means_over_directions_in_r²SCAN": {"optical_permittivity": 4.86, "static_permittivity": 20.1, "mean_longitudinal_optical_phonon_meV": 87}, "masses_of_one_band_and_valley_in_HSE06": {"electron": {"density_of_states": 3.1, "harmonic_mean": 1.4}, "hole": {"density_of_states": 3.3, "harmonic_mean": 2.6}}}, "notes_on_the_results": {"notes_with_values_in_HSE06_unless_they_name_another_method": ["In C_O(+5), C has left its site.", "C_O(+5) is never the lowest charge (a negative U), by at least 0.56 eV: +6 and +4 are equal at 2.51 eV from the valence band's edge.", "This C_O(+4) lies 0.66 eV above the lowest that was found at that charge, and so is metastable. The level between the two charges' lowest states is at 1.95 eV from the valence band's edge.", "In C_O(+4), C has left its site."]}, "run_times": ["HSE06 relaxation and search for lower electronic states in our DFT code, 4 runs (144 atoms): 22 to 42 s each on one H100.", "HSE06 in our DFT code: both charges' relaxations, the points of both curves, and the searches for lower electronic states (144 atoms): 168 s on one H100.", "HSE06 relaxation of the perfect supercell, and band edges in the primitive cell, in our DFT code (144 atoms): 16 s on one H200.", "HSE06 electron–phonon couplings with the band edges in our DFT code (144 atoms): 146 s on one H100.", "DD-r²SCAN in our DFT code: both charges' relaxations, the points of both curves, and the searches for lower electronic states (144 atoms): 213 s on one H100.", "DD-r²SCAN relaxation of the perfect supercell, and band edges in the primitive cell, in our DFT code (144 atoms): 24 s on one H200.", "HISS in our DFT code: both charges' relaxations, the points of both curves, and the searches for lower electronic states (144 atoms): 225 s on one H100.", "HISS relaxation of the perfect supercell, and band edges in the primitive cell, in our DFT code (144 atoms): 33 s on one H200.", "r²SCAN in our DFT code: both charges' relaxations, the points of both curves, and the searches for lower electronic states (144 atoms): 792 s on 32 vCPUs (AMD EPYC 9755).", "r²SCAN relaxation of the perfect supercell, and band edges in the primitive cell, in our DFT code (144 atoms): 12 s on 32 vCPUs (AMD EPYC)."]}